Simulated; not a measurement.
{"formula": "YScMgAl", "space_group": "F-43m", "property": "relaxed structure and formation energy", "method": {"name": "r²SCAN", "program": "dft", "known_error": "On alloys and other crystals with few anions or none in our tests, it missed measured formation enthalpies by 0.05 eV per atom and volumes by 1.5% on average. Its competing phases and elements may have used any of our builds. Put on one zero, their energies agreed within 0.13 meV per atom in nine of ten, but about one magnetic run in fifty ended in another state."}, "notes": ["A learned potential took the relaxation's first steps, and DFT finished it. No distortion of lower symmetry was looked for, except any that an order of spins or orbitals brings, so the crystal may be unstable against one.", "The hull is built from a list of measured and predicted phases of these elements, in the same method. Most of those were relaxed by a learned potential and then loosely by DFT, which in a few left the potential's cell as it was.", "In our tests the cohesive energies of 22 transition metals missed by 0.4 eV per atom on average, and a compound carries its elements' errors in proportion.", "The states at the Fermi level are averaged over about 0.1 eV.", "Our list of phases has no other structure of this formula, so none was compared."], "values": {"formation_energy_eV_per_atom": -0.296, "energy_above_hull_meV_per_atom": 15, "cohesive_energy_eV_per_atom": 3.66, "band_gap_eV": 0.0, "states_at_fermi_level_per_eV_per_atom": 0.59, "unenhanced_sommerfeld_coefficient_mJ_per_K2_per_mol_of_atoms": 1.4, "density_g_per_cm3": 3.36, "volume_Å3_per_atom": 22.85, "magnetic_order": "none", "dimensions_of_bonding": 3, "is_polar": false, "nearest_neighbours_Å": {"Sc–Al": 3.1, "Sc–Mg": 3.1, "Y–Mg": 3.1}, "neighbours": {"Y": "4 Mg at 3.10 Å, 4 Al at 3.10 Å and 6 Sc at 3.58 Å", "Sc": "4 Mg at 3.10 Å, 4 Al at 3.10 Å and 6 Y at 3.58 Å", "Mg": "4 Y at 3.10 Å and 4 Sc at 3.10 Å", "Al": "4 Sc at 3.10 Å and 4 Y at 3.10 Å"}, "shortest_distances_of_other_pairs_Å": {"Mg–Al": 3.58}, "lowest_mixture_of_other_formulas": [{"formula": "Y2MgAl", "space_group": "Fm-3m", "share_of_atoms": 0.4, "formation_energy_eV_per_atom": -0.319, "structure_is_from": "the Materials Project"}, {"formula": "Sc3MgAl2", "space_group": "P-3m1", "share_of_atoms": 0.3, "formation_energy_eV_per_atom": -0.37, "structure_is_from": "our own calculations"}, {"formula": "Sc2Al", "space_group": "P6_3/mmc", "share_of_atoms": 0.15, "formation_energy_eV_per_atom": -0.376, "structure_is_from": "the Materials Project"}, {"formula": "YMg2", "space_group": "P6_3/mmc", "share_of_atoms": 0.15, "formation_energy_eV_per_atom": -0.108, "structure_is_from": "the Materials Project"}], "energy_above_that_mixture_meV_per_atom": 15}, "structure": {"cell": {"a": 7.151}, "sites": [["Y", "4a", 0, 0, 0], ["Sc", "4b", 0.5, 0.5, 0.5], ["Mg", "4c", 0.25, 0.25, 0.25], ["Al", "4d", 0.75, 0.75, 0.75]], "relaxed_in": "r²SCAN", "before_relaxation": {"source": "a calculated one from the Alexandria database", "space_group": "F-43m", "cell": {"a": 7.151}, "sites": [["Y", "4a", 0, 0, 0], ["Sc", "4b", 0.5, 0.5, 0.5], ["Mg", "4c", 0.25, 0.25, 0.25], ["Al", "4d", 0.75, 0.75, 0.75]]}}, "notes_on_the_results": {"notes": ["The formation energy is relative to hcp Y (ferromagnetic in r²SCAN, unlike the real metal; the moments lower that metal by about 40 meV per Y atom), hcp Sc (ferromagnetic in r²SCAN, unlike the real metal; the moments lower that metal by about 40 meV per Sc atom), hcp Mg and fcc Al.", "No lower state came from starting with parallel or opposed spins."]}, "run_times": {"relaxation_and_ground_state": ["The learned potential PET-MAD, first guess at the structure, which DFT may not use (4 atoms): 10 s on 4 vCPUs (AMD EPYC).", "r²SCAN single point, 9 runs: from 3 s (4 atoms, 7×7×7 k-mesh, light settings) to 18 s (8 atoms, 216 k-points, spin-polarised, light settings) on 4 vCPUs (AMD EPYC), summing to 68 s.", "r²SCAN relaxation, 2 runs (4 atoms, 4 steps): 10 s (432 k-points) and 14 s (13×13×13 k-mesh) on 4 vCPUs (AMD EPYC).", "r²SCAN single point with band energies (4 atoms, 8×8×8 k-mesh, bands at 96 k-points): 7 s on 4 vCPUs (AMD EPYC).", "Together these used 7.3 vCPU-minutes."]}}